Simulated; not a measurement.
{"formula": "Rb3(B12H12)Br", "space_group": "R-3m", "property": "elastic stiffness", "method": {"name": "r²SCAN, from the stresses under strains of about 1% with the atoms relaxed, at 0 K", "program": "dft", "known_error": "In our tests of r²SCAN on semiconductors and insulators without moments, the bulk modulus was typically 6% from the measured one (167 crystals), and the shear modulus 4%, mostly too high (57)."}, "notes": ["The constants are the independent ones, in Voigt's notation, with x along a and y in the plane of a and b.", "The first three moduli are a polycrystal's, as Hill's means of Reuss's and Voigt's bounds, and they give the sound speeds and the Debye temperature. The hydrostatic bulk modulus is a single crystal's, in the limit of zero pressure. The minimum conductivity is Cahill's estimate of what vibrations alone would carry in the same solid fully disordered, at high temperature, and isn't the crystal's.", "An elastically stable crystal can still have unstable vibrations.", "The remaining notes are on the crystal's structure and ground state.", "The gap in r²SCAN is typically 20 to 30% too narrow, by our tests."], "structure": {"cell": {"a": 10.175, "c": 11.386}, "sites": [["Rb", "9d", 0.5, 0, 0.5], ["B", "18h", 0.058, 0.942, 0.3822], ["B", "18h", 0.0941, 0.9059, 0.528], ["H", "18h", 0.0991, 0.9009, 0.2988], ["H", "18h", 0.1608, 0.8392, 0.5493], ["Br", "3a", 0, 0, 0]], "relaxed_in": "r²SCAN", "starting_structure": "a calculated one from the Materials Project"}, "values": {"bulk_modulus_GPa": 16.8, "shear_modulus_GPa": 10.9, "young_modulus_GPa": 26.9, "poisson_ratio": 0.23, "elastically_stable": true, "elastic_constants_GPa": {"C11": 30.2, "C12": 10.9, "C13": 10.8, "C33": 26.2, "C44": 14.3, "C14": 1.2}, "density_g_per_cm3": 2.33, "hydrostatic_bulk_modulus_GPa": 16.7, "bulk_modulus_bounds_GPa": [16.7, 16.8], "shear_modulus_bounds_GPa": [10.6, 11.2], "universal_anisotropy_index": 0.31, "bulk_over_shear_modulus": 1.54, "young_moduli_along_x_y_z_GPa": [24.0, 24.0, 20.5], "linear_compressibilities_along_x_y_z_per_TPa": [18.3, 18.3, 23.1], "longitudinal_sound_speed_km_per_s": 3.67, "transverse_sound_speed_km_per_s": 2.16, "mean_sound_speed_km_per_s": 2.4, "debye_temperature_K": 310, "minimum_lattice_thermal_conductivity_W_per_m_K": 0.84}, "ground_state": {"method": "r²SCAN", "program": "dft", "energy_above_hull_meV_per_atom": 0, "magnetic_order": "none"}, "run_times": {"this_property": ["r²SCAN relaxation in a fixed cell for the elastic constants, 5 runs (28 atoms, 54 k-points): from 5 s (1 step) to 13 s (5 steps) on 16 vCPUs (AMD EPYC), summing to 54 s."]}}